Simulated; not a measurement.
{"material": "monolayer Bi₂Te₃ on Ti(10-10)", "family": "contacts to monolayer semiconductors", "design": {"channel": "Bi2Te3", "contact": "Ti", "face": "(10-10)"}, "system": "monolayer Bi₂Te₃ on Ti(10-10)", "channel": "Bi₂Te₃", "contact": "Ti", "contact_structure": "hcp", "contact_face": "(10-10)", "method": "One unstrained sheet on a slab of the contact, relaxed in r²SCAN+rVV10 by our DFT code, with 0.1 eV of Gaussian smearing, from a structure that the learned potential PET-MAD had chosen and relaxed. The Fermi level and the electrostatic potential are from r²SCAN+rVV10 single points in our DFT code. The work of separation is from r²SCAN+rVV10 single points on the whole and its two parts, in our DFT code. The free sheet's HSE06 band edges, from our DFT code, with spin–orbit shifts from HSE06 runs with and without the coupling in our DFT code, are placed by the electrostatic potential at the sheet's innermost atoms. The values are the cells' weighted mean. The check against measurements used spin–orbit shifts from r²SCAN+rVV10 in VASP, and wasn't repeated with the shifts that are used here.", "check_against_measurements": {"summary": "Against published spectra of 18 monolayers on clean conductors (such as those of Bruix et al.), hole barriers were 0.20 eV off (root mean square, and 0.64 at worst), and the change from one channel to another 0.13 eV off, while three monolayer transistors' electron barriers (Xing et al. and Liu et al.) were 0.16 to 0.63 eV under the calculated ones. The change from one contact to another is much less sure: in those spectra it was 0.23 eV off, no better than predicting no change (0.20), and in devices, mostly of thicker flakes that were calculated as one sheet, it was 0.34 eV off against 0.42, a gain that rests on one laboratory's series, with only 5 of 14 large calculated changes measured at half their size or more. One more measured contact gave no result, as its relaxation didn't settle. A later comparison, with one spectrum each of MoSSe, WSSe, PtTe₂, phosphorene, arsenene and PbI₂ (such as that of Sakano et al.), was worse: their hole barriers were 0.38 eV off (0.73 for phosphorene), and a change of channel 0.41 eV, against 0.73 for predicting none. Beyond those, only the dichalcogenides of Mo and W, PtSe₂, InSe and GaSe were compared. The other properties, the metallic compounds and most of the other contacts weren't.", "properties": {"electron barrier": {"bar": "missed, with an error of 0.23 eV in a change of contact in spectra, against 0.20 for predicting no change, though it met the bar in devices and, over all the spectra, for a change of channel", "least_change_taken_as_resolved": "0.45 eV"}, "hole barrier": {"bar": "missed, with an error of 0.23 eV in a change of contact in spectra, against 0.20 for predicting no change, though it met the bar in devices and, over all the spectra, for a change of channel", "least_change_taken_as_resolved": "0.45 eV"}}, "failed": {"a barrier's change between two contacts, against spectra": "an error in a change of 0.23 eV, against a bar of 0.40 and 0.20 for predicting no change, though it beat that against devices"}}, "limits": "This is an ideal, clean and static contact to an undoped sheet, unlike a metal that is evaporated straight onto one. The free sheet's edges are moved rigidly, which leaves out the contact's screening of the gap and the mixing of their states. Barriers read from transistors can be far lower. Only pure Fe, Co and Ni have spin, and no charge density wave is looked for, though a contact's free top layer can relax into one. The sheet can shift one thin slab's work function by up to about 0.3 eV.", "caution": "Some of these results are doubtful; see the notes after them.", "definitions": "The electron barrier is the sheet's conduction edge less the Fermi level, and the hole barrier the Fermi level less its valence edge. The spacing is between the two facing planes of atoms. The work of separation parts the two without letting either relax.", "free_sheet": {"structure": "quintuple layer", "lattice_A": [4.372, 4.372], "ionisation_energy_eV": 5.577, "electron_affinity_eV": 5.139}, "values": {"electron_barrier_eV": -0.718, "hole_barrier_eV": 1.156, "work_function_of_slab_underside_eV": 3.957, "vacuum_level_change_on_adding_sheet_eV": 0.641, "rigid_work_of_separation_J_per_m2": 4.447, "spacing_between_outer_planes_A": 1.559}, "cells": [{"contact_thickness": "8 planes", "contact_strains": [0.0264, -0.0256], "area_A2": 148.99, "weight": 0.5, "values": {"electron_barrier_eV": -0.721, "hole_barrier_eV": 1.159, "work_function_of_slab_underside_eV": 3.937, "vacuum_level_change_on_adding_sheet_eV": 0.659, "rigid_work_of_separation_J_per_m2": 4.442, "spacing_between_outer_planes_A": 1.558}, "largest_force_eV_per_A": 0.026, "structure_from_learned_potential": {"cell_A": [[-0.0, 7.573, 0.0], [-19.674, -3.786, 0.0], [0.0, 0.0, 32.81]], "symbols": ["Bi", "Bi", "Te", "Te", "Te", "Bi", "Bi", "Te", "Te", "Te", "Bi", "Bi", "Te", "Te", "Te", "Bi", "Bi", "Te", "Te", "Te", "Bi", "Bi", "Te", "Te", "Te", "Bi", "Bi", "Te", "Te", "Te", "Bi", "Bi", "Te", "Te", "Te", "Bi", "Bi", "Te", "Te", "Te", "Bi", "Bi", "Te", "Te", "Te", "Ti", "Ti", "Ti", "Ti", "Ti", "Ti", "Ti", "Ti", "Ti", "Ti", "Ti", "Ti", "Ti", "Ti", "Ti", "Ti", "Ti", "Ti", "Ti", "Ti", "Ti", "Ti", "Ti", "Ti", "Ti", "Ti", "Ti", "Ti", "Ti", "Ti", "Ti", "Ti", "Ti", "Ti", "Ti", "Ti", "Ti", "Ti", "Ti", "Ti", "Ti", "Ti", "Ti", "Ti", "Ti", "Ti", "Ti", "Ti", "Ti", "Ti", "Ti", "Ti", "Ti", "Ti", "Ti", "Ti", "Ti", "Ti", "Ti", "Ti", "Ti", "Ti", "Ti", "Ti", "Ti", "Ti", "Ti", "Ti", "Ti", "Ti", "Ti", "Ti", "Ti", "Ti", "Ti", "Ti", "Ti", "Ti", "Ti", "Ti", "Ti", "Ti", "Ti", "Ti", "Ti", "Ti", "Ti", "Ti"], "positions_A": [[-36.571, 3.342, 24.225], [-36.028, 6.239, 19.783], [-34.429, 4.682, 21.969], [-37.106, 2.462, 17.102], [-36.534, 6.034, 25.81], [-32.127, 3.547, 23.992], [-32.307, 5.863, 20.253], [-30.041, 4.712, 21.724], [-33.015, 3.035, 17.124], [-32.195, 5.942, 25.67], [-34.385, 7.262, 23.972], [-34.867, 9.076, 19.869], [-32.36, 8.545, 21.46], [-35.117, 6.326, 16.806], [-34.288, 9.746, 25.773], [-27.948, 3.237, 23.886], [-27.341, 7.166, 18.205], [-25.771, 4.621, 21.725], [-28.854, 4.529, 16.997], [-27.938, 6.057, 25.508], [-29.985, 7.196, 23.732], [-29.41, 9.332, 18.411], [-27.921, 8.543, 21.866], [-31.134, 7.227, 16.813], [-30.046, 9.707, 25.658], [-23.689, 3.467, 23.921], [-23.524, 5.807, 20.296], [-21.253, 4.55, 21.776], [-22.322, 3.582, 17.112], [-23.571, 5.89, 25.569], [-25.853, 7.153, 23.642], [-26.136, 9.927, 17.32], [-23.49, 8.404, 21.654], [-24.388, 6.541, 16.845], [-25.745, 9.681, 25.565], [-19.184, 3.336, 24.307], [-19.459, 6.256, 20.053], [-17.059, 4.687, 22.128], [-18.818, 2.928, 18.009], [-19.225, 5.982, 25.749], [-21.414, 7.18, 23.856], [-20.961, 8.919, 19.707], [-18.981, 8.48, 22.005], [-20.551, 7.642, 16.757], [-21.489, 9.602, 25.703], [-0.194, -0.095, 15.5], [-2.236, 2.03, 15.366], [-4.998, 0.089, 15.456], [-3.361, 4.972, 15.74], [-7.203, 2.103, 15.471], [-10.898, -1.096, 15.716], [-8.877, 4.435, 15.608], [-13.013, 1.564, 15.467], [-15.59, -0.601, 15.358], [-13.913, 4.463, 15.474], [-17.962, 1.38, 15.684], [-0.832, 4.939, 14.299], [-2.635, -0.383, 14.263], [-6.2, 4.746, 14.732], [-4.582, 2.454, 14.167], [-8.005, -0.552, 14.717], [-11.521, 4.218, 14.216], [-9.966, 1.823, 14.598], [-13.254, -0.828, 14.23], [-17.01, 4.251, 14.926], [-15.445, 1.858, 14.203], [-18.902, -1.226, 14.65], [-18.78, 2.582, 12.94], [-0.894, 1.205, 12.94], [-4.471, 6.024, 12.94], [-2.683, 3.614, 12.94], [-6.26, 0.86, 12.94], [-9.837, -1.893, 12.94], [-8.049, 3.27, 12.94], [-11.626, 0.516, 12.94], [-15.203, -2.237, 12.94], [-13.414, 2.926, 12.94], [-16.991, 0.172, 12.94], [-19.674, 0.0, 11.95], [-1.789, 6.196, 11.95], [-5.366, 3.442, 11.95], [-3.577, 1.033, 11.95], [-7.154, 5.852, 11.95], [-10.731, 3.098, 11.95], [-8.943, 0.688, 11.95], [-12.52, -2.065, 11.95], [-16.097, 2.754, 11.95], [-14.309, 0.344, 11.95], [-17.886, -2.41, 11.95], [-17.886, 1.377, 10.286], [0.0, 0.0, 10.286], [-3.577, 4.819, 10.286], [-1.789, 2.41, 10.286], [-5.366, -0.344, 10.286], [-8.943, 4.475, 10.286], [-7.154, 2.065, 10.286], [-10.731, -0.688, 10.286], [-14.309, 4.13, 10.286], [-12.52, 1.721, 10.286], [-16.097, -1.033, 10.286], [-18.78, -1.205, 9.42], [-0.894, 4.991, 9.42], [-4.471, 2.237, 9.42], [-2.683, -0.172, 9.42], [-6.26, 4.647, 9.42], [-9.837, 1.893, 9.42], [-8.049, -0.516, 9.42], [-11.626, 4.303, 9.42], [-15.203, 1.549, 9.42], [-13.414, -0.86, 9.42], [-16.991, 3.958, 9.42], [-16.991, 0.172, 7.828], [-18.78, 2.582, 7.828], [-2.683, 3.614, 7.828], [-0.894, 1.205, 7.828], [-4.471, 6.024, 7.828], [-8.049, 3.27, 7.828], [-6.26, 0.86, 7.828], [-9.837, -1.893, 7.828], [-13.414, 2.926, 7.828], [-11.626, 0.516, 7.828], [-15.203, -2.237, 7.828], [-17.886, -2.41, 7.0], [-19.674, 0.0, 7.0], [-3.577, 1.033, 7.0], [-1.789, 6.196, 7.0], [-5.366, 3.442, 7.0], [-8.943, 0.688, 7.0], [-7.154, 5.852, 7.0], [-10.731, 3.098, 7.0], [-14.309, 0.344, 7.0], [-12.52, -2.065, 7.0], [-16.097, 2.754, 7.0]]}, "structure_after_dft": {"cell_A": [[-0.0, 7.573, 0.0], [-19.674, -3.786, 0.0], [0.0, 0.0, 32.81]], "symbols": ["Bi", "Bi", "Te", "Te", "Te", "Bi", "Bi", "Te", "Te", "Te", "Bi", "Bi", "Te", "Te", "Te", "Bi", "Bi", "Te", "Te", "Te", "Bi", "Bi", "Te", "Te", "Te", "Bi", "Bi", "Te", "Te", "Te", "Bi", "Bi", "Te", "Te", "Te", "Bi", "Bi", "Te", "Te", "Te", "Bi", "Bi", "Te", "Te", "Te", "Ti", "Ti", "Ti", "Ti", "Ti", "Ti", "Ti", "Ti", "Ti", "Ti", "Ti", "Ti", "Ti", "Ti", "Ti", "Ti", "Ti", "Ti", "Ti", "Ti", "Ti", "Ti", "Ti", "Ti", "Ti", "Ti", "Ti", "Ti", "Ti", "Ti", "Ti", "Ti", "Ti", "Ti", "Ti", "Ti", "Ti", "Ti", "Ti", "Ti", "Ti", "Ti", "Ti", "Ti", "Ti", "Ti", "Ti", "Ti", "Ti", "Ti", "Ti", "Ti", "Ti", "Ti", "Ti", "Ti", "Ti", "Ti", "Ti", "Ti", "Ti", "Ti", "Ti", "Ti", "Ti", "Ti", "Ti", "Ti", "Ti", "Ti", "Ti", "Ti", "Ti", "Ti", "Ti", "Ti", "Ti", "Ti", "Ti", "Ti", "Ti", "Ti", "Ti", "Ti", "Ti", "Ti", "Ti", "Ti"], "positions_A": [[-36.301, 2.497, 24.184], [-35.34, 5.163, 19.568], [-34.149, 3.691, 21.951], [-37.181, 2.252, 17.087], [-36.286, 5.253, 25.846], [-31.759, 2.708, 23.931], [-32.311, 4.896, 19.885], [-29.723, 3.878, 21.907], [-33.039, 2.91, 17.13], [-31.98, 5.083, 25.64], [-34.166, 6.37, 23.981], [-34.711, 8.126, 20.062], [-32.167, 7.507, 21.369], [-35.201, 6.304, 16.721], [-34.047, 8.848, 25.698], [-27.715, 2.513, 23.848], [-27.343, 7.432, 18.144], [-25.458, 3.864, 21.69], [-28.73, 4.417, 17.012], [-27.592, 5.261, 25.554], [-29.655, 6.327, 23.761], [-29.816, 9.207, 18.29], [-27.702, 7.732, 21.886], [-31.206, 6.978, 16.864], [-29.734, 8.956, 25.678], [-23.419, 2.746, 23.896], [-23.275, 5.154, 20.278], [-20.991, 3.961, 21.717], [-22.315, 3.501, 17.162], [-23.27, 5.189, 25.532], [-25.586, 6.455, 23.656], [-26.078, 10.01, 17.27], [-23.266, 7.71, 21.722], [-24.425, 6.567, 16.885], [-25.374, 8.907, 25.542], [-18.926, 2.588, 24.387], [-19.151, 5.644, 19.997], [-16.892, 3.927, 22.239], [-18.733, 2.678, 18.218], [-18.999, 5.237, 25.764], [-21.152, 6.497, 23.844], [-20.645, 8.464, 19.804], [-18.662, 7.863, 21.941], [-20.586, 7.608, 16.752], [-21.237, 8.882, 25.707], [-0.125, -0.223, 15.644], [-2.25, 1.971, 15.424], [-4.931, 0.04, 15.417], [-3.334, 4.911, 15.704], [-7.234, 2.17, 15.47], [-10.863, -1.027, 15.593], [-8.925, 4.473, 15.552], [-13.069, 1.463, 15.432], [-15.644, -0.678, 15.413], [-13.897, 4.369, 15.505], [-18.024, 1.396, 15.725], [-0.798, 4.951, 14.321], [-2.56, -0.385, 14.308], [-6.225, 4.726, 14.709], [-4.557, 2.378, 14.207], [-7.993, -0.535, 14.639], [-11.534, 4.176, 14.284], [-9.897, 1.807, 14.616], [-13.289, -0.921, 14.266], [-17.031, 4.148, 14.787], [-15.377, 1.716, 14.172], [-18.95, -1.249, 14.702], [-18.78, 2.582, 12.914], [-0.894, 1.205, 12.914], [-4.471, 6.024, 12.914], [-2.683, 3.614, 12.914], [-6.26, 0.86, 12.914], [-9.837, -1.893, 12.914], [-8.049, 3.27, 12.914], [-11.626, 0.516, 12.914], [-15.203, -2.237, 12.914], [-13.414, 2.926, 12.914], [-16.991, 0.172, 12.914], [-19.674, 0.0, 11.96], [-1.789, 6.196, 11.96], [-5.366, 3.442, 11.96], [-3.577, 1.033, 11.96], [-7.154, 5.852, 11.96], [-10.731, 3.098, 11.96], [-8.943, 0.688, 11.96], [-12.52, -2.065, 11.96], [-16.097, 2.754, 11.96], [-14.309, 0.344, 11.96], [-17.886, -2.41, 11.96], [-17.886, 1.377, 10.323], [0.0, 0.0, 10.323], [-3.577, 4.819, 10.323], [-1.789, 2.41, 10.323], [-5.366, -0.344, 10.323], [-8.943, 4.475, 10.323], [-7.154, 2.065, 10.323], [-10.731, -0.688, 10.323], [-14.309, 4.13, 10.323], [-12.52, 1.721, 10.323], [-16.097, -1.033, 10.323], [-18.78, -1.205, 9.459], [-0.894, 4.991, 9.459], [-4.471, 2.237, 9.459], [-2.683, -0.172, 9.459], [-6.26, 4.647, 9.459], [-9.837, 1.893, 9.459], [-8.049, -0.516, 9.459], [-11.626, 4.303, 9.459], [-15.203, 1.549, 9.459], [-13.414, -0.86, 9.459], [-16.991, 3.958, 9.459], [-16.991, 0.172, 7.823], [-18.78, 2.582, 7.823], [-2.683, 3.614, 7.823], [-0.894, 1.205, 7.823], [-4.471, 6.024, 7.823], [-8.049, 3.27, 7.823], [-6.26, 0.86, 7.823], [-9.837, -1.893, 7.823], [-13.414, 2.926, 7.823], [-11.626, 0.516, 7.823], [-15.203, -2.237, 7.823], [-17.886, -2.41, 6.999], [-19.674, 0.0, 6.999], [-3.577, 1.033, 6.999], [-1.789, 6.196, 6.999], [-5.366, 3.442, 6.999], [-8.943, 0.688, 6.999], [-7.154, 5.852, 6.999], [-10.731, 3.098, 6.999], [-14.309, 0.344, 6.999], [-12.52, -2.065, 6.999], [-16.097, 2.754, 6.999]]}}, {"contact_thickness": "10 planes", "contact_strains": [0.0264, -0.0256], "area_A2": 148.99, "weight": 0.5, "values": {"electron_barrier_eV": -0.715, "hole_barrier_eV": 1.152, "work_function_of_slab_underside_eV": 3.978, "vacuum_level_change_on_adding_sheet_eV": 0.623, "rigid_work_of_separation_J_per_m2": 4.451, "spacing_between_outer_planes_A": 1.56}, "largest_force_eV_per_A": 0.025, "structure_from_learned_potential": {"cell_A": [[-0.0, 7.573, 0.0], [-19.674, -3.786, 0.0], [0.0, 0.0, 35.316]], "symbols": ["Bi", "Bi", "Te", "Te", "Te", "Bi", "Bi", "Te", "Te", "Te", "Bi", "Bi", "Te", "Te", "Te", "Bi", "Bi", "Te", "Te", "Te", "Bi", "Bi", "Te", "Te", "Te", "Bi", "Bi", "Te", "Te", "Te", "Bi", "Bi", "Te", "Te", "Te", "Bi", "Bi", "Te", "Te", "Te", "Bi", "Bi", "Te", "Te", "Te", "Ti", "Ti", "Ti", "Ti", "Ti", "Ti", "Ti", "Ti", "Ti", "Ti", "Ti", "Ti", "Ti", "Ti", "Ti", "Ti", "Ti", "Ti", "Ti", "Ti", "Ti", "Ti", "Ti", "Ti", "Ti", "Ti", "Ti", "Ti", "Ti", "Ti", "Ti", "Ti", "Ti", "Ti", "Ti", "Ti", "Ti", "Ti", "Ti", "Ti", "Ti", "Ti", "Ti", "Ti", "Ti", "Ti", "Ti", "Ti", "Ti", "Ti", "Ti", "Ti", "Ti", "Ti", "Ti", "Ti", "Ti", "Ti", "Ti", "Ti", "Ti", "Ti", "Ti", "Ti", "Ti", "Ti", "Ti", "Ti", "Ti", "Ti", "Ti", "Ti", "Ti", "Ti", "Ti", "Ti", "Ti", "Ti", "Ti", "Ti", "Ti", "Ti", "Ti", "Ti", "Ti", "Ti", "Ti", "Ti", "Ti", "Ti", "Ti", "Ti", "Ti", "Ti", "Ti", "Ti", "Ti", "Ti", "Ti", "Ti", "Ti", "Ti", "Ti", "Ti", "Ti", "Ti", "Ti", "Ti", "Ti", "Ti"], "positions_A": [[-36.591, 3.343, 26.73], [-36.059, 6.223, 22.303], [-34.446, 4.67, 24.482], [-37.089, 2.47, 19.639], [-36.553, 6.03, 28.316], [-32.149, 3.539, 26.514], [-32.32, 5.861, 22.778], [-30.059, 4.706, 24.254], [-32.984, 3.016, 19.662], [-32.23, 5.932, 28.191], [-34.406, 7.262, 26.48], [-34.895, 9.057, 22.383], [-32.385, 8.536, 23.988], [-35.122, 6.296, 19.335], [-34.324, 9.741, 28.286], [-27.967, 3.23, 26.41], [-27.366, 7.072, 20.778], [-25.789, 4.611, 24.252], [-28.801, 4.497, 19.497], [-27.965, 6.047, 28.039], [-30.008, 7.185, 26.254], [-29.325, 9.333, 20.952], [-27.938, 8.522, 24.4], [-31.1, 7.168, 19.339], [-30.067, 9.704, 28.179], [-23.711, 3.464, 26.455], [-23.543, 5.798, 22.825], [-21.28, 4.548, 24.307], [-22.331, 3.56, 19.65], [-23.593, 5.881, 28.105], [-25.877, 7.138, 26.171], [-26.111, 9.841, 19.923], [-23.517, 8.398, 24.171], [-24.378, 6.542, 19.391], [-25.774, 9.67, 28.094], [-19.205, 3.333, 26.819], [-19.505, 6.248, 22.554], [-17.095, 4.677, 24.654], [-18.828, 2.953, 20.534], [-19.243, 5.984, 28.257], [-21.443, 7.178, 26.379], [-20.99, 8.917, 22.244], [-19.012, 8.468, 24.519], [-20.529, 7.639, 19.278], [-21.51, 9.599, 28.226], [-0.234, -0.138, 18.031], [-2.236, 2.017, 17.919], [-5.018, 0.075, 18.056], [-3.322, 4.947, 18.255], [-7.184, 2.109, 18.013], [-10.857, -1.12, 18.255], [-8.845, 4.408, 18.155], [-13.002, 1.542, 17.988], [-15.564, -0.619, 17.89], [-13.897, 4.431, 18.016], [-17.955, 1.366, 18.221], [-0.806, 4.91, 16.812], [-2.675, -0.372, 16.789], [-6.152, 4.74, 17.311], [-4.576, 2.431, 16.707], [-7.96, -0.593, 17.245], [-11.503, 4.192, 16.751], [-9.942, 1.795, 17.121], [-13.225, -0.858, 16.761], [-17.007, 4.231, 17.467], [-15.451, 1.852, 16.727], [-18.908, -1.251, 17.2], [-18.78, 2.582, 15.477], [-0.894, 1.205, 15.477], [-4.471, 6.024, 15.477], [-2.683, 3.614, 15.477], [-6.26, 0.86, 15.477], [-9.837, -1.893, 15.477], [-8.049, 3.27, 15.477], [-11.626, 0.516, 15.477], [-15.203, -2.237, 15.477], [-13.414, 2.926, 15.477], [-16.991, 0.172, 15.477], [-19.674, 0.0, 14.473], [-1.789, 6.196, 14.473], [-5.366, 3.442, 14.473], [-3.577, 1.033, 14.473], [-7.154, 5.852, 14.473], [-10.731, 3.098, 14.473], [-8.943, 0.688, 14.473], [-12.52, -2.065, 14.473], [-16.097, 2.754, 14.473], [-14.309, 0.344, 14.473], [-17.886, -2.41, 14.473], [-17.886, 1.377, 12.809], [0.0, 0.0, 12.809], [-3.577, 4.819, 12.809], [-1.789, 2.41, 12.809], [-5.366, -0.344, 12.809], [-8.943, 4.475, 12.809], [-7.154, 2.065, 12.809], [-10.731, -0.688, 12.809], [-14.309, 4.13, 12.809], [-12.52, 1.721, 12.809], [-16.097, -1.033, 12.809], [-18.78, -1.205, 11.943], [-0.894, 4.991, 11.943], [-4.471, 2.237, 11.943], [-2.683, -0.172, 11.943], [-6.26, 4.647, 11.943], [-9.837, 1.893, 11.943], [-8.049, -0.516, 11.943], [-11.626, 4.303, 11.943], [-15.203, 1.549, 11.943], [-13.414, -0.86, 11.943], [-16.991, 3.958, 11.943], [-16.991, 0.172, 10.229], [-18.78, 2.582, 10.229], [-2.683, 3.614, 10.229], [-0.894, 1.205, 10.229], [-4.471, 6.024, 10.229], [-8.049, 3.27, 10.229], [-6.26, 0.86, 10.229], [-9.837, -1.893, 10.229], [-13.414, 2.926, 10.229], [-11.626, 0.516, 10.229], [-15.203, -2.237, 10.229], [-17.886, -2.41, 9.423], [-19.674, 0.0, 9.423], [-3.577, 1.033, 9.423], [-1.789, 6.196, 9.423], [-5.366, 3.442, 9.423], [-8.943, 0.688, 9.423], [-7.154, 5.852, 9.423], [-10.731, 3.098, 9.423], [-14.309, 0.344, 9.423], [-12.52, -2.065, 9.423], [-16.097, 2.754, 9.423], [-16.097, -1.033, 7.794], [-17.886, 1.377, 7.794], [-1.789, 2.41, 7.794], [0.0, 0.0, 7.794], [-3.577, 4.819, 7.794], [-7.154, 2.065, 7.794], [-5.366, -0.344, 7.794], [-8.943, 4.475, 7.794], [-12.52, 1.721, 7.794], [-10.731, -0.688, 7.794], [-14.309, 4.13, 7.794], [-16.991, 3.958, 7.0], [-18.78, -1.205, 7.0], [-2.683, -0.172, 7.0], [-0.894, 4.991, 7.0], [-4.471, 2.237, 7.0], [-8.049, -0.516, 7.0], [-6.26, 4.647, 7.0], [-9.837, 1.893, 7.0], [-13.414, -0.86, 7.0], [-11.626, 4.303, 7.0], [-15.203, 1.549, 7.0]]}, "structure_after_dft": {"cell_A": [[-0.0, 7.573, 0.0], [-19.674, -3.786, 0.0], [0.0, 0.0, 35.316]], "symbols": ["Bi", "Bi", "Te", "Te", "Te", "Bi", "Bi", "Te", "Te", "Te", "Bi", "Bi", "Te", "Te", "Te", "Bi", "Bi", "Te", "Te", "Te", "Bi", "Bi", "Te", "Te", "Te", "Bi", "Bi", "Te", "Te", "Te", "Bi", "Bi", "Te", "Te", "Te", "Bi", "Bi", "Te", "Te", "Te", "Bi", "Bi", "Te", "Te", "Te", "Ti", "Ti", "Ti", "Ti", "Ti", "Ti", "Ti", "Ti", "Ti", "Ti", "Ti", "Ti", "Ti", "Ti", "Ti", "Ti", "Ti", "Ti", "Ti", "Ti", "Ti", "Ti", "Ti", "Ti", "Ti", "Ti", "Ti", "Ti", "Ti", "Ti", "Ti", "Ti", "Ti", "Ti", "Ti", "Ti", "Ti", "Ti", "Ti", "Ti", "Ti", "Ti", "Ti", "Ti", "Ti", "Ti", "Ti", "Ti", "Ti", "Ti", "Ti", "Ti", "Ti", "Ti", "Ti", "Ti", "Ti", "Ti", "Ti", "Ti", "Ti", "Ti", "Ti", "Ti", "Ti", "Ti", "Ti", "Ti", "Ti", "Ti", "Ti", "Ti", "Ti", "Ti", "Ti", "Ti", "Ti", "Ti", "Ti", "Ti", "Ti", "Ti", "Ti", "Ti", "Ti", "Ti", "Ti", "Ti", "Ti", "Ti", "Ti", "Ti", "Ti", "Ti", "Ti", "Ti", "Ti", "Ti", "Ti", "Ti", "Ti", "Ti", "Ti", "Ti", "Ti", "Ti", "Ti", "Ti", "Ti", "Ti"], "positions_A": [[-36.299, 2.504, 26.714], [-35.348, 5.21, 22.093], [-34.152, 3.71, 24.475], [-37.169, 2.288, 19.619], [-36.279, 5.265, 28.374], [-31.758, 2.722, 26.453], [-32.323, 4.903, 22.41], [-29.724, 3.879, 24.433], [-33.052, 2.922, 19.652], [-31.972, 5.094, 28.169], [-34.159, 6.383, 26.514], [-34.689, 8.163, 22.596], [-32.151, 7.512, 23.893], [-35.213, 6.33, 19.244], [-34.045, 8.86, 28.23], [-27.711, 2.518, 26.364], [-27.35, 7.444, 20.648], [-25.448, 3.868, 24.216], [-28.737, 4.406, 19.528], [-27.586, 5.262, 28.078], [-29.647, 6.33, 26.285], [-29.826, 9.213, 20.808], [-27.692, 7.731, 24.406], [-31.205, 6.974, 19.377], [-29.73, 8.961, 28.195], [-23.413, 2.753, 26.422], [-23.266, 5.16, 22.808], [-20.984, 3.967, 24.241], [-22.327, 3.505, 19.68], [-23.263, 5.195, 28.059], [-25.579, 6.46, 26.182], [-26.071, 10.027, 19.81], [-23.262, 7.717, 24.246], [-24.431, 6.57, 19.404], [-25.372, 8.914, 28.065], [-18.918, 2.597, 26.911], [-19.141, 5.656, 22.513], [-16.879, 3.94, 24.764], [-18.748, 2.699, 20.731], [-18.995, 5.247, 28.29], [-21.146, 6.505, 26.367], [-20.643, 8.475, 22.327], [-18.66, 7.873, 24.463], [-20.584, 7.613, 19.268], [-21.227, 8.892, 28.231], [-0.148, -0.228, 18.147], [-2.257, 1.976, 17.944], [-4.941, 0.051, 17.933], [-3.335, 4.913, 18.224], [-7.241, 2.159, 17.986], [-10.879, -1.032, 18.114], [-8.939, 4.472, 18.065], [-13.091, 1.47, 17.954], [-15.653, -0.641, 17.926], [-13.894, 4.373, 18.025], [-18.032, 1.405, 18.25], [-0.808, 4.944, 16.826], [-2.577, -0.373, 16.824], [-6.23, 4.73, 17.262], [-4.567, 2.394, 16.722], [-7.993, -0.54, 17.154], [-11.538, 4.174, 16.796], [-9.902, 1.8, 17.133], [-13.303, -0.908, 16.781], [-17.055, 4.167, 17.326], [-15.402, 1.756, 16.687], [-18.946, -1.246, 17.222], [-18.78, 2.582, 15.442], [-0.894, 1.205, 15.442], [-4.471, 6.024, 15.442], [-2.683, 3.614, 15.442], [-6.26, 0.86, 15.442], [-9.837, -1.893, 15.442], [-8.049, 3.27, 15.442], [-11.626, 0.516, 15.442], [-15.203, -2.237, 15.442], [-13.414, 2.926, 15.442], [-16.991, 0.172, 15.442], [-19.674, 0.0, 14.484], [-1.789, 6.196, 14.484], [-5.366, 3.442, 14.484], [-3.577, 1.033, 14.484], [-7.154, 5.852, 14.484], [-10.731, 3.098, 14.484], [-8.943, 0.688, 14.484], [-12.52, -2.065, 14.484], [-16.097, 2.754, 14.484], [-14.309, 0.344, 14.484], [-17.886, -2.41, 14.484], [-17.886, 1.377, 12.827], [0.0, 0.0, 12.827], [-3.577, 4.819, 12.827], [-1.789, 2.41, 12.827], [-5.366, -0.344, 12.827], [-8.943, 4.475, 12.827], [-7.154, 2.065, 12.827], [-10.731, -0.688, 12.827], [-14.309, 4.13, 12.827], [-12.52, 1.721, 12.827], [-16.097, -1.033, 12.827], [-18.78, -1.205, 11.972], [-0.894, 4.991, 11.972], [-4.471, 2.237, 11.972], [-2.683, -0.172, 11.972], [-6.26, 4.647, 11.972], [-9.837, 1.893, 11.972], [-8.049, -0.516, 11.972], [-11.626, 4.303, 11.972], [-15.203, 1.549, 11.972], [-13.414, -0.86, 11.972], [-16.991, 3.958, 11.972], [-16.991, 0.172, 10.278], [-18.78, 2.582, 10.278], [-2.683, 3.614, 10.278], [-0.894, 1.205, 10.278], [-4.471, 6.024, 10.278], [-8.049, 3.27, 10.278], [-6.26, 0.86, 10.278], [-9.837, -1.893, 10.278], [-13.414, 2.926, 10.278], [-11.626, 0.516, 10.278], [-15.203, -2.237, 10.278], [-17.886, -2.41, 9.447], [-19.674, 0.0, 9.447], [-3.577, 1.033, 9.447], [-1.789, 6.196, 9.447], [-5.366, 3.442, 9.447], [-8.943, 0.688, 9.447], [-7.154, 5.852, 9.447], [-10.731, 3.098, 9.447], [-14.309, 0.344, 9.447], [-12.52, -2.065, 9.447], [-16.097, 2.754, 9.447], [-16.097, -1.033, 7.794], [-17.886, 1.377, 7.794], [-1.789, 2.41, 7.794], [0.0, 0.0, 7.794], [-3.577, 4.819, 7.794], [-7.154, 2.065, 7.794], [-5.366, -0.344, 7.794], [-8.943, 4.475, 7.794], [-12.52, 1.721, 7.794], [-10.731, -0.688, 7.794], [-14.309, 4.13, 7.794], [-16.991, 3.958, 6.987], [-18.78, -1.205, 6.987], [-2.683, -0.172, 6.987], [-0.894, 4.991, 6.987], [-4.471, 2.237, 6.987], [-8.049, -0.516, 6.987], [-6.26, 4.647, 6.987], [-9.837, 1.893, 6.987], [-13.414, -0.86, 6.987], [-11.626, 4.303, 6.987], [-15.203, 1.549, 6.987]]}}], "notes_on_the_results": {"notes": ["in the first cell, the contact's top atoms have rearranged, by up to 0.65 Å over the learned potential's relaxation and DFT's, while the slab's underside was held flat, so the barriers and the step in the vacuum level include any change that this makes in the contact", "in the first cell, the atoms of the sheet's lowest plane lie from 1.19 to 2.68 Å over the contact's top plane, and the barriers are means over places that differ by up to 0.83 eV", "in the second cell, the contact's top atoms have rearranged, by up to 0.64 Å over the learned potential's relaxation and DFT's, while the slab's underside was held flat, so the barriers and the step in the vacuum level include any change that this makes in the contact", "in the second cell, the atoms of the sheet's lowest plane lie from 1.19 to 2.68 Å over the contact's top plane, and the barriers are means over places that differ by up to 0.83 eV", "in the slab's own method the sheet's conduction edge lies at +0.07 eV from the Fermi level, so with 0.1 eV of smearing electrons enter that band and hold the Fermi level there; the electron barrier uses HSE06's edge with its spin–orbit shift, which lies at −0.79 eV from that one", "a negative electron barrier means that there is none, and its size is overstated, by up to 0.79 eV, since in the slab's own method, which has no spin–orbit coupling, that band begins to fill so much later", "a bond in the sheet has changed by over 10%, so the barriers only say where the free sheet's edges would lie"]}, "run_times": ["starting structure from the learned potential PET-MAD, 2 runs (133 to 155 atoms): 120 to 165 s each on 16 vCPUs (AMD EPYC, Intel Xeon).", "r²SCAN+rVV10 relaxation in our DFT code, 4 runs (133 to 155 atoms): 2,592 to 5,892 s each on 60 vCPUs (AMD EPYC, Intel Xeon).", "r²SCAN+rVV10 single point in our DFT code, 2 runs (133 to 155 atoms): 325 to 432 s each on 60 vCPUs (AMD EPYC).", "r²SCAN+rVV10 single points on the whole and its two parts in our DFT code, 2 runs (133 to 155 atoms): 632 to 1,433 s each on 60 vCPUs (AMD EPYC, Intel Xeon).", "HSE06 run on the free sheet of Bi₂Te₃ for its spin–orbit shifts, without the coupling, started from r²SCAN, in our DFT code (5 atoms): 61 s on 16 vCPUs (Intel Xeon).", "HSE06 run on the free sheet of Bi₂Te₃ for its spin–orbit shifts, with the coupling, started from r²SCAN, in our DFT code (5 atoms): 1,877 s on 16 vCPUs (Intel Xeon)."]}